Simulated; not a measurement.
{"formula": "Ca4Cu5Si3", "space_group": "Cm", "property": "electric field gradients and quadrupole couplings", "method": {"name": "r²SCAN", "program": "dft", "known_error": "In our tests on 74 crystals, 83 quadrupole couplings of various elements lay typically 10% from the measured ones, and within 25% four times in five, though small ones can be far off."}, "notes": ["The gradients are for atoms at rest. Vzz is the tensor's principal value of largest size. A coupling is the size of eQVzz/h, for the isotope's tabulated quadrupole moment Q (Stone, IAEA, INDC(NDS)-0833, 2021). A site's number counts its element's sites in the structure's order."], "caution": "Some of these results are doubtful; see the notes after them.", "structure": {"cell": {"a": 10.192, "b": 4.283, "c": 10.048, "beta": 92.29}, "sites": [["Ca", "2a", 0, 0, 0], ["Ca", "2a", 0.1965, 0, 0.2904], ["Ca", "2a", 0.4952, 0, 0.4916], ["Ca", "2a", 0.6947, 0, 0.7949], ["Cu", "2a", 0.199, 0, 0.5854], ["Cu", "2a", 0.4045, 0, 0.7919], ["Cu", "2a", 0.4739, 0, 0.1869], ["Cu", "2a", 0.7213, 0, 0.0877], ["Cu", "2a", 0.8981, 0, 0.2921], ["Si", "2a", 0.2954, 0, 1.0076], ["Si", "2a", 0.7944, 0, 0.5146], ["Si", "2a", 0.9769, 0, 0.6947]], "relaxed_in": "r²SCAN", "starting_structure": "a guess, made by putting other elements into a known structure and scaling its cell"}, "values": {"sites": {"Ca1": {"Vzz_1e21_V_per_m2": 1.0, "asymmetry": 0.14, "isotope": "43Ca", "quadrupole_coupling_size_MHz": 0.99, "highest_NQR_line_MHz": 0.212}, "Ca2": {"Vzz_1e21_V_per_m2": 0.5, "asymmetry": 0.88, "isotope": "43Ca", "quadrupole_coupling_size_MHz": 0.49, "highest_NQR_line_MHz": 0.096}, "Ca3": {"Vzz_1e21_V_per_m2": -0.97, "asymmetry": 0.91, "isotope": "43Ca", "quadrupole_coupling_size_MHz": 0.961, "highest_NQR_line_MHz": 0.188}, "Ca4": {"Vzz_1e21_V_per_m2": -0.95, "asymmetry": 0.6, "isotope": "43Ca", "quadrupole_coupling_size_MHz": 0.942, "highest_NQR_line_MHz": 0.194}, "Cu1": {"Vzz_1e21_V_per_m2": 8.29, "asymmetry": 0.22, "Vzz_axis": "at 86° to its shortest bond (to Si)", "isotope": "63Cu", "quadrupole_coupling_size_MHz": 44.1, "highest_NQR_line_MHz": 22.2}, "Cu2": {"Vzz_1e21_V_per_m2": 7.14, "asymmetry": 0.16, "Vzz_axis": "at 85° to its shortest bond (to Si)", "isotope": "63Cu", "quadrupole_coupling_size_MHz": 38.0, "highest_NQR_line_MHz": 19.1}, "Cu3": {"Vzz_1e21_V_per_m2": 3.1, "asymmetry": 0.37, "Vzz_axis": "at 81° to its shortest bond (to Si)", "isotope": "63Cu", "quadrupole_coupling_size_MHz": 16.5, "highest_NQR_line_MHz": 8.42}, "Cu4": {"Vzz_1e21_V_per_m2": -5.43, "asymmetry": 0.74, "Vzz_axis": "along b", "isotope": "63Cu", "quadrupole_coupling_size_MHz": 28.9, "highest_NQR_line_MHz": 15.7}, "Cu5": {"Vzz_1e21_V_per_m2": -4.55, "asymmetry": 0.8, "Vzz_axis": "towards a neighbouring Si", "isotope": "63Cu", "quadrupole_coupling_size_MHz": 24.2, "highest_NQR_line_MHz": 13.3}, "Si1": {"Vzz_1e21_V_per_m2": 1.4, "asymmetry": 0.24}, "Si2": {"Vzz_1e21_V_per_m2": 3.24, "asymmetry": 0.0}, "Si3": {"Vzz_1e21_V_per_m2": 3.2, "asymmetry": 0.01}}}, "ground_state": {"method": "r²SCAN", "program": "dft", "energy_above_hull_meV_per_atom": 24, "magnetic_order": "none"}, "notes_on_the_results": {"notes": ["By Löwdin's projections, Cu1's d orbitals hold 9.73 electrons, and dxy + dx²−y² − (dxz + dyz)/2 − dz² is −0.04, with z along the axis of Vzz; Cu2's d orbitals hold 9.73 electrons, and dxy + dx²−y² − (dxz + dyz)/2 − dz² is −0.04, with z along the axis of Vzz; Cu4's d orbitals hold 9.74 electrons, and dxy + dx²−y² − (dxz + dyz)/2 − dz² is +0.05, with z along the axis of Vzz. These counts move charge from anions to cations, so they compare only between sites with like neighbours, and to about 0.03 electron. A positive imbalance makes Vzz more positive, but uneven p orbitals, which aren't counted, often outweigh it.", "At Ca1, Ca2, Ca3, Ca4, Si1, Si2 and Si3, a coarser mesh of k-points may change the gradient by up to a quarter, or by 0.04 × 10²¹ V/m² where it is small.", "Where the asymmetry is near 1, Vzz's sign and axis say little."]}, "run_times": {"this_property": ["r²SCAN single point with electric field gradients, 2 runs (12 atoms): 30 s (432 k-points) and 33 s (960 k-points) on 16 vCPUs (AMD EPYC).", "r²SCAN single point (12 atoms, 432 k-points): 33 s on 16 vCPUs (AMD EPYC).", "Together these used 26 vCPU-minutes."]}}